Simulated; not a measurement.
{"formula": "Rb2NaNpO4", "space_group": "P2/m", "property": "magnetic ordering temperature, exchange couplings and magnons", "method": {"name": "r²SCAN+U (U = 1 eV on Np) fit to collinear orders' energies, with a classical Monte Carlo", "program": "The DFT code and UppASD 6.0.2", "known_error": "Our tests had too few crystals with such spins to give its error."}, "notes": ["These values belong to the calculated collinear order, which may well not be the real one, and another order would have others.", "The couplings are from the energies of collinear orders, with the relaxed crystal held. 16 runs were made, in cells of up to 32 atoms. The k-meshes have 18 to 48 points.", "The Curie–Weiss temperature is much rougher than an ordering temperature, and can have the wrong sign where couplings compete.", "With the same couplings, quantum spins S would have mean-field and Curie–Weiss temperatures (S + 1)/S times as large as these classical ones.", "With a U the couplings and magnons may still be too strong. Classical spins order too low, which can hide that in the temperature.", "The remaining notes are on the crystal's structure and ground state.", "The ground state's moments on neptunium are the spins alone, without the orbital moments that spin–orbit coupling brings. The real moments on neptunium, and their order, may be quite different, or they may vanish.", "With spin–orbit coupling a gap in r²SCAN+U is usually too narrow, so it needn't be nearer the real one than the gap without.", "r²SCAN+U can choose the wrong magnetic order, or give one to a crystal that really has none."], "caution": "Some of these results are doubtful; see the notes after them.", "values": {"curie_temperature_K": null}, "structure": {"cell": {"a": 5.995, "b": 3.571, "c": 6.732, "beta": 107.48}, "sites": [["Rb", "1a", 0, 0, 0], ["Rb", "1e", 0.5, 0.5, 0], ["Na", "1f", 0, 0.5, 0.5], ["Np", "1g", 0.5, 0, 0.5], ["O", "2m", 0.2864, 0, 0.6751], ["O", "2n", 0.2929, 0.5, 0.317]], "relaxed_in": "r²SCAN+U (U = 1 eV on Np)", "starting_structure": "a calculated one from the Alexandria database"}, "ground_state": {"method": "r²SCAN+U", "program": "dft", "energy_above_hull_meV_per_atom": 0, "magnetic_order": "ferromagnetic", "kind_of_order_is_decided_in_this_method": false}, "notes_on_the_results": {"notes": ["Because of the f moments of Np, none of the figures below is given as a value.", "They are fitted to E = −Σ J e·e over pairs of unit vectors, so a positive J favours parallel spins. There are 5 couplings, out to 7.1 Å, which take in those of longer bonds. Of the couplings, 1 is too small to tell from none, and taken as none. The fit misses the energies by 0.02 meV per spin, where those energies span 9.8 meV per spin. The spins are Np 2.0 μB, by the orders' net moments. Spin–orbit coupling is left out, and the functional describes the f moments of Np badly, so what follows may be far from the truth.", "The chief couplings in meV, each with the first atom's number of such neighbours: Np–Np +4.81 (2 at 3.57 Å), +0.07 (2 at 6.00 Å), +0.01 (4 at 6.98 Å), +0.19 (2 at 7.14 Å).", "All of one atom's couplings add up to: Np +10.2 meV.", "In the model this order is stable against every small turn, so no spiral, canting or other order lies lower.", "In a classical Monte Carlo (UppASD) it orders at 4.7 K, against 39 K in mean field. Its couplings of over a twentieth of the strongest join the spins only into chains. The Monte Carlo's figure then rests on what little holds the order together, and on the shape of the sample that was simulated, so it isn't given as a value. Whether and where the real crystal orders would also depend on quantum fluctuations and on the anisotropy, which is left out. The Curie–Weiss temperature is +39 K for these classical spins.", "Magnons, by UppASD's linear spin-wave theory without anisotropy: their band is 20 meV wide, and some spins twist almost freely, at least in one direction, so no stiffness is given for the long waves.", "The remaining notes are on the crystal's structure and ground state.", "The magnetic order is undecided, since the lowest states are too close to rank with confidence.", "The gap depends on the order: in r²SCAN+U and on the same k-points, another state, with opposed spins and no net moment, has a gap that is 0.07 eV wider."]}, "run_times": {"this_property": ["r²SCAN+U single point, 12 runs (16 atoms, spin-polarised): from 36 s (36 k-points) to 71 s (48 k-points) on 4 vCPUs (Intel Xeon), summing to 10 min.", "r²SCAN+U single point, 4 runs (32 atoms, spin-polarised): from 32 s to 76 s (both of those: 24 k-points) on 16 vCPUs (Intel Xeon), summing to 3.3 min.", "UppASD, classical Heisenberg Monte Carlo temperature scan with the model's ground state and spin waves (1 spin and 5 couplings per cell, supercells of some thousands of spins): 24 s on 16 vCPUs (Intel Xeon).", "Together these used 1.7 vCPU-hours."]}}